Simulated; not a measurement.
{"what": "The least recoil energy that knocks F off a surface, as in sputtering and in the ion step of plasma atomic layer etching", "surface": "bare Al(100), then modified (added F: 32 in the cell, or 25.1 per nm²)", "kick": "It's given to the F atom, along the outward normal.", "series": "Other records change the material, its ending, the modifier, its coverage, the kicked atoms or the angle.", "method": "Born–Oppenheimer molecular dynamics in plane-wave PAW DFT, with r²SCAN in VASP, a cutoff of 400 eV and no dipole correction. It has a shifted 2×2 mesh, Gaussian smearing of 0.2 eV, whose free energy it follows, and the PAW files Al and F.", "search": "The kicked atoms are given one common velocity, and the rest start still, at 0 K. Velocity Verlet moves them on VASP's forces, with no thermostat and a time step that keeps each move under about 0.1 Å. As bonds stretch, the electrons are solved again from spin-polarised starts, and a lower state is taken. A trial near the threshold then goes back to about where that state became the lower. The energy that it still gains is added to the outward motion of the kicked atoms and their ligands. A trial ends once the leading atom has turned back, or has come clear, with whatever it carries, by 2.5 Å more than the covalent radii's sum and at least 4 Å, or by 0.8 Å less once it's over the whole slab and pulled by under 0.2 eV/Å. One that does neither in 1.6 ps or 700 steps, or that nears the slab's next image, counts as not leaving. One that is clear counts as leaving if it has energy to spare. That is its kinetic energy along the normal, less the binding that remains and the numerical drift of the total energy, of which a hot molecule, or one with atoms that weren't kicked, is charged only its rise's share. The binding comes from the slab and the fragment calculated apart, each neutral and as it stands. Kicks are tried until one that takes it off and one that doesn't lie within 6%. That assumes that a stronger kick never does less, which can fail where the atom runs into others or can take them with it. Where that seemed likely, a weaker kick was tried too.", "limits": "This is one site and one direction, and counts only the first flight. What leaves is taken to be neutral, and the electrons stay in their lowest state that was found. Their total spin is free to change, which a real flight may be too quick for, and would then cost more. There are no vibrations, which would spread the threshold, and no spin–orbit coupling, which would lower it for a heavy open-shell atom. It isn't the ion energy at which sputtering begins, since an ion passes on only part of its energy, and that has to be turned outwards.", "check_against_measurements": "Three thresholds in r²SCAN were checked against electron-beam damage. A threshold's largest part is the energy to free an atom, which was checked by 24 elements' cohesive energies, without zero-point or spin–orbit terms. In r²SCAN those are a mean of 0.36 eV (6%) off, and the differences between elements 0.51 eV (25%), of which 94% have the right sign. The three thresholds meet the marks that were set beforehand, but those differences miss theirs, of 20%, so a comparison between elemental solids is rough. Its bonds to other elements weren't checked.", "slab": "Al₈₀F₃₂, over 127 Å². The slab was cut from the bulk crystal, with 5 atomic layers. The lowest 2 are held at the bulk's places. The modified layer is the lowest, in r²SCAN+rVV10 in our DFT code, of those that learned potentials proposed after 28,990 trial structures. A plasma leaves a layer that is less ordered, and often thicker. Its lattice is r²SCAN+rVV10's, from our DFT code. Its free atoms were relaxed in r²SCAN in VASP, to a largest force of 0.04 eV/Å.", "threshold_in_r²SCAN": {"eV": 9.48, "between_eV": [9.137, 9.64], "found": "where the spare energy vanishes, by interpolation", "the_F_leaves_just_above_it_as": "F", "ratio_to_the_frozen_removal_energy": 1.2}, "doubts": ["Some of these results are doubtful; see the notes after them."], "the_kicked_atoms": {"about": "In r²SCAN, before the kick. Bonds are judged by distance, up to 1.25 times the covalent radii's sum, but none is counted between a compound's cations, and only one for an H on a non-metal. Bader's charges scatter by about 0.1 e between like atoms.", "kicked_mass_Da": 19.0, "depth_of_the_F_under_the_highest_atom_Å": 0.0, "bonds_to_the_rest_Å": {"F–Al": [1.83, 1.83]}, "Bader_charges_e": {"the_kicked_F": -0.85, "mean_of_the_atoms_that_hold_it": {"Al": 2.57}}}, "frozen_removal_energy": {"about": "The energy to take the kicked atoms far away with every atom frozen, theirs and the slab's, as single points on the r²SCAN structure. The slab and the free atoms are each neutral, and each the lowest that a few starting spins led to. The other methods start from r²SCAN's electronic states, and only rVV10 has long-range dispersion. Nothing relaxes, so it's more than a desorption energy.", "eV": {"r²SCAN": 7.92, "r²SCAN+rVV10": 7.98, "PBEsol": 8.03, "RPBE": 7.31}, "the_methods": "agree that it costs energy", "spread_eV": 0.72, "spread_%_of_r²SCAN's": 9.1, "moments_in_r²SCAN_μB": {"free F": 1, "the slab that is left": 0.96}, "note": "The slab that is left has 1.0 μB in PBEsol and 1.0 μB in RPBE."}, "trials_in_r²SCAN": [{"kick_eV": 9.137, "outcome": "F comes clear, but would fall back", "after_fs": 45, "steps_calculated": 32, "highest_rise_Å": 2.84, "kinetic_energy_along_the_normal_eV": 1.72, "binding_that_remains_eV": 1.82, "spare_eV": -0.26, "drift_of_the_total_energy_%_of_the_kick": 1.7}, {"kick_eV": 9.64, "outcome": "F leaves", "after_fs": 37, "steps_calculated": 29, "highest_rise_Å": 2.58, "kinetic_energy_along_the_normal_eV": 2.34, "binding_that_remains_eV": 2.17, "spare_eV": 0.12, "drift_of_the_total_energy_%_of_the_kick": 0.5}, {"kick_eV": 10.17, "outcome": "F leaves", "after_fs": 41, "steps_calculated": 33, "highest_rise_Å": 2.94, "kinetic_energy_along_the_normal_eV": 2.58, "binding_that_remains_eV": 1.78, "spare_eV": 0.72, "drift_of_the_total_energy_%_of_the_kick": 0.8}, {"kick_eV": 11.39, "outcome": "F leaves", "after_fs": 37, "steps_calculated": 33, "highest_rise_Å": 2.95, "kinetic_energy_along_the_normal_eV": 3.81, "binding_that_remains_eV": 1.82, "spare_eV": 1.89, "drift_of_the_total_energy_%_of_the_kick": 0.9}], "the_slowest_flight_that_left": {"about": "In r²SCAN, after the kick of 9.64 eV. The rise, the kinetic energy and the pull are along the normal, for the centre of mass of the kicked atoms with any ligands that hung on them, less any that have broken away. Their moment is that within the PAW spheres, which hold only part of it.", "columns": ["fs", "rise_Å", "kinetic_energy_eV", "the_cell's_potential_energy_eV", "pull_back_eV_per_Å", "moment_μB"], "rows": [[5.58, 0.54, 8.21, 1.42, 4.13, 0.0], [11.89, 1.07, 5.98, 3.52, 3.91, 0.0], [18.01, 1.51, 4.46, 4.86, 3.04, 0.0], [26.65, 2.05, 3.15, 5.92, 2.0, 0.0], [36.89, 2.58, 2.34, 6.52, 0.11, 0.0]], "hardest_pull_eV_per_Å": 4.46, "at_a_rise_of_Å": 0.71, "as_F_comes_clear": {"angle_from_the_normal_deg": 0, "kinetic_energy_of_its_sideways_motion_eV": 0.0, "kinetic_energy_of_the_slab_eV": 0.83, "largest_move_of_an_atom_of_the_slab_Å": 0.44}}, "least_energy_of_a_particle_that_could_give_the_kick": {"about": "By the kinematics of one elastic head-on collision, from the r²SCAN threshold. They hold only for one direct hit from behind the atom, as by an electron that has crossed a thin foil, and aren't thresholds for a plasma's ions.", "an_ion_eV": {"He": 16.5, "Ne": 9.48, "Ar": 10.8, "Kr": 15.7, "Xe": 21.5}, "an_electron_keV": 76.3}, "tests_of_the_method": {"The frozen removal energy in r²SCAN on a Γ-centred 3×3 mesh": {"eV": 7.92, "difference_eV": 0.0, "difference_%": -0.1}}, "structure": {"about": "In Å, with atoms counted from 0.", "cell": [[11.281, 0.0, 0.0], [0.0, 11.281, 0.0], [0.0, 0.0, 25.6]], "symbols": ["Al", "Al", "Al", "Al", "Al", "Al", "Al", "Al", "Al", "Al", "Al", "Al", "Al", "Al", "Al", "Al", "Al", "Al", "Al", "Al", "Al", "Al", "Al", "Al", "Al", "Al", "Al", "Al", "Al", "Al", "Al", "Al", "Al", "Al", "Al", "Al", "Al", "Al", "Al", "Al", "Al", "Al", "Al", "Al", "F", "F", "F", "F", "F", "Al", "Al", "Al", "Al", "Al", "Al", "Al", "Al", "Al", "Al", "Al", "Al", "F", "F", "F", "Al", "Al", "Al", "Al", "Al", "Al", "Al", "Al", "Al", "Al", "Al", "Al", "F", "F", "F", "F", "F", "F", "Al", "Al", "Al", "Al", "Al", "Al", "Al", "Al", "Al", "Al", "Al", "Al", "F", "F", "F", "F", "F", "F", "F", "F", "F", "F", "F", "F", "F", "F", "F", "F", "F", "F"], "positions": [[1.41, 1.41, 2.0], [1.41, 4.23, 2.0], [1.41, 7.051, 2.0], [1.41, 9.871, 2.0], [4.23, 1.41, 2.0], [4.23, 4.23, 2.0], [4.23, 7.051, 2.0], [4.23, 9.871, 2.0], [7.051, 1.41, 2.0], [7.051, 4.23, 2.0], [7.051, 7.051, 2.0], [7.051, 9.871, 2.0], [9.871, 1.41, 2.0], [9.871, 4.23, 2.0], [9.871, 7.051, 2.0], [9.871, 9.871, 2.0], [2.82, 2.82, 3.994], [2.82, 5.64, 3.994], [2.82, 8.461, 3.994], [2.82, 0.0, 3.994], [5.64, 2.82, 3.994], [5.64, 5.64, 3.994], [5.64, 8.461, 3.994], [5.64, 0.0, 3.994], [8.461, 2.82, 3.994], [8.461, 5.64, 3.994], [8.461, 8.461, 3.994], [8.461, 0.0, 3.994], [0.0, 2.82, 3.994], [0.0, 5.64, 3.994], [0.0, 8.461, 3.994], [0.0, 0.0, 3.994], [4.21, 4.23, 6.07], [7.048, 4.231, 6.142], [9.892, 4.23, 6.064], [1.41, 4.23, 6.075], [5.531, 14.102, 8.109], [8.576, 5.641, 8.097], [0.041, 8.461, 8.081], [2.78, 11.281, 8.086], [7.066, 9.872, 9.905], [7.09, 5.641, 12.259], [-0.411, 5.641, 12.423], [3.313, 5.641, 12.424], [5.156, 5.641, 12.396], [-0.393, 7.05, 11.254], [3.304, 7.051, 13.584], [-2.26, 5.64, 12.396], [-0.403, 4.231, 13.582], [4.21, 7.051, 6.07], [7.048, 7.051, 6.142], [9.892, 7.051, 6.064], [1.41, 7.05, 6.075], [5.531, 16.922, 8.109], [8.576, 8.461, 8.097], [0.041, 11.281, 8.081], [2.78, 14.101, 8.086], [7.066, 12.692, 9.905], [7.09, 8.461, 12.259], [-0.411, 8.461, 12.423], [3.313, 8.461, 12.424], [5.156, 8.461, 12.396], [3.296, 7.051, 11.255], [1.452, 8.461, 12.415], [4.21, 9.871, 6.07], [7.048, 9.871, 6.142], [9.892, 9.871, 6.064], [1.41, 9.871, 6.075], [5.531, 19.742, 8.109], [8.576, 11.282, 8.097], [0.041, 14.101, 8.081], [2.78, 16.922, 8.086], [7.066, 15.512, 9.905], [7.09, 11.281, 12.259], [-0.411, 11.281, 12.423], [3.313, 11.281, 12.424], [-0.393, 12.691, 11.254], [7.086, 9.871, 13.389], [3.304, 12.691, 13.584], [3.296, 9.871, 11.255], [1.452, 11.281, 12.415], [-0.403, 9.871, 13.582], [4.21, 12.691, 6.07], [7.048, 12.691, 6.142], [9.892, 12.691, 6.064], [1.41, 12.691, 6.075], [5.531, 22.563, 8.109], [8.576, 14.102, 8.097], [0.041, 16.922, 8.081], [2.78, 19.742, 8.086], [7.066, 18.332, 9.905], [7.09, 14.101, 12.259], [-0.411, 14.101, 12.423], [3.313, 14.102, 12.424], [5.156, 14.101, 12.396], [3.304, 15.512, 13.584], [3.296, 12.691, 11.255], [1.452, 14.101, 12.415], [-2.26, 14.101, 12.396], [3.296, 4.23, 11.255], [-0.403, 7.051, 13.582], [1.452, 5.641, 12.415], [-0.403, 12.692, 13.582], [-2.26, 11.281, 12.396], [-0.393, 9.871, 11.254], [-0.393, 4.23, 11.254], [7.086, 15.511, 13.389], [7.086, 7.051, 13.389], [5.156, 11.281, 12.396], [3.304, 9.871, 13.584], [9.021, 8.46, 12.396], [7.086, 12.691, 13.389]], "held_atoms": [0, 1, 2, 3, 4, 5, 6, 7, 8, 9, 10, 11, 12, 13, 14, 15, 16, 17, 18, 19, 20, 21, 22, 23, 24, 25, 26, 27, 28, 29, 30, 31], "kicked_atoms": [46], "direction_of_the_kick": [0, 0, 1], "moves_of_over_0.2_Å_by_the_end_of_the_trial_at_9.64_eV": {"F 46": [0.0, 0.0, 2.58], "F 62": [0.0, 0.0, 0.44]}}, "notes_on_the_results": {"doubts": ["At 9.137 eV much binding remained where the trajectory stopped, 1.82 eV (20% of the kick). That usually means that the fragment still shares charge with the slab, which r²SCAN exaggerates. Any further loss to the slab is neglected.", "At 9.64 eV much binding remained where the trajectory stopped, 2.17 eV (23% of the kick). That usually means that the fragment still shares charge with the slab, which r²SCAN exaggerates. Any further loss to the slab is neglected."]}, "run_times": ["r²SCAN relaxation in VASP (112 atoms): 2,538 s on 32 vCPUs (AMD EPYC).", "single point in VASP (r²SCAN), 8 runs (111 to 112 atoms): 324 to 1,936 s each on 32 vCPUs (AMD EPYC, Intel Xeon).", "single points of a free atom or molecule in VASP, in several spin states (r²SCAN) (1 atoms): 45 s on 16 vCPUs (AMD EPYC).", "a leg of a r²SCAN trajectory in VASP, 7 runs (112 atoms): 1,536 to 5,676 s each on 32 vCPUs (AMD EPYC).", "single points in VASP (r²SCAN, r²SCAN+rVV10, PBEsol, RPBE), 2 runs (111 to 112 atoms): 495 to 1,049 s each on 32 vCPUs (AMD EPYC).", "single points of a free atom or molecule in VASP, in several spin states (r²SCAN, r²SCAN+rVV10, PBEsol, RPBE) (1 atoms): 59 s on 16 vCPUs (AMD EPYC).", "r²SCAN single point in VASP, with Bader's charges by critic2 (112 atoms): 424 s on 32 vCPUs (AMD EPYC)."]}